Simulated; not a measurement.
{"material": "Cd(0001) on Li₂SiO₃(100) (lithium metasilicate structure)", "family": "metal films on oxides and halides", "design": {"metal": "Cd(0001)", "substrate": "Li2SiO3(100)"}, "interface": "Cd(0001) on Li₂SiO₃(100) (lithium metasilicate structure)", "metal_structure": "hcp", "model": "A clean film on a clean face, at 0 K. It is strained to a common cell with at least six of its atoms to a layer, and never to a smaller one or a multiple of that, even where the two lattices match, so it usually meets the face at many different sites. The work of adhesion is the work to part them, or twice the metal's surface energy if that is less. The contact angle follows from it by the Young–Dupré equation.", "method": "r²SCAN+rVV10 with PAW at 450 eV, in the DFT code. The learned potential PET-MAD searched for the face's reconstruction and the film's placing, and DFT relaxed the lowest that it found, with the ceramic's lower half held and the film's outer layers rigid. There is no dipole correction. Each material's crystal and surface energy, and an insulator's band edges, were calculated once beforehand, and aren't among this design's timed runs.", "check_against_measurements": {"summary": "The work of adhesion was compared with published wetting, mostly read at second hand (Harding 1970, Ogino 1973, Li 1992, Gladkikh 2015, and others). Nearly all is of liquid drops, whose works were divided by 0.78, the median ratio of the liquids' measured tensions to the calculated surface energies. On 46 pairs, changes were 0.73 J/m² off, against 0.84 for predicting none, but changes of substrate alone were no better than predicting none, and Fe, Co and Ni on silica came out about 1 J/m² too low. So the least change is supported only for a change of metal. A single contact angle, fitted to all pairs, does better, at 0.60. Pairs that reacted in the laboratory were left out, though some are allowed here, such as Ti on MgO. The angle was not scored, and the height and the barrier are unchecked. Three pairs that were found later, on Y₂O₃ and BaTiO₃, were missed by 0.4 to 0.6 J/m², and leave those figures nearly as they are. Only 16 of the listed crystals were compared, so the rest are unchecked, as are films of Sb, Bi and compounds.", "properties": {"work of adhesion": {"bar": "missed, with an error in a change of 0.73 J/m² where at most 0.45 was allowed, and 73% of signs right where 80% were needed", "least_change_taken_as_resolved": "0.8 J/m²"}}, "failed": {"a work of adhesion's change between two substrates": "an error in a change of 0.68 J/m², against a bar of 0.45 and 0.60 for predicting no change"}}, "known_limit": "The work to part is the strained film's, while the metal's surface energy is the unstrained one. The contact angle, the cap on the work of adhesion and any interface energy therefore mix the two, and may be biased where the strain changes the film's area by over 5%, as it does in this cell. The size of that bias wasn't calculated.", "work_of_adhesion_J_per_m2": 0.37, "work_to_part_J_per_m2": 0.37, "work_to_part_before_sides_relax_J_per_m2": 0.45, "work_to_part_by_PET_MAD_J_per_m2": 0.15, "given_back_as_sides_relax_J_per_m2": {"film": 0.06, "ceramic": 0.02}, "contact_angle_degrees": 101, "metal_surface_energy_J_per_m2": 0.46, "ceramic_surface_energy_mean_of_both_faces_J_per_m2": 0.81, "first_layer_above_highest_ceramic_atom_angstrom": 2.72, "first_layer_to_nearest_ceramic_atom": {"Cd–Li": {"least_angstrom": 3.05, "mean_angstrom": 3.14, "film_atoms": 6, "film_atoms_near_the_least": 6, "near_means_within_angstrom": 0.35}, "Cd–O": {"least_angstrom": 2.57, "mean_angstrom": 3.25, "film_atoms": 6, "film_atoms_near_the_least": 2, "near_means_within_angstrom": 0.35}, "Cd–Si": {"least_angstrom": 3.88, "mean_angstrom": 4.5, "film_atoms": 6, "film_atoms_near_the_least": 2, "near_means_within_angstrom": 0.35}}, "in_the_top_angstrom_of_a_cell_of_the_bare_face": "2 Li and 2 O", "area_angstrom2": 49.7, "film_principal_strains": [0.0443, 0.0384], "angle_as_laid_between_film_shortest_in_plane_bond_and_face_shortest_repeat_degrees": 0.0, "k_mesh": [5, 3, 1], "electron_barrier_with_HSE06_edges_eV": 3.42, "ceramic_HSE06_gap_on_its_mesh_eV": 7.23, "barrier_range_over_the_middle_atoms_eV": 0.21, "barrier_definition": "The bulk's HSE06 conduction edge, lined up on the electrostatic potential at the slab's middle atoms, less the slab's r²SCAN+rVV10 Fermi level. The range is the span of those atoms' line-ups. That span is between single sites of a thin, relaxed slab, and isn't the mean's error. In 173 test designs the innermost atoms alone moved the mean by at most about 0.25 eV.", "bulk_HSE06_and_r2SCAN_edges_seconds_on_16_CPUs": 12, "crystals": ["Li₂SiO₃ is indexed in Cmc21, with a = 9.319 Å, b = 5.339 Å, c = 4.650 Å, as DFT relaxed it. It started from the Crystallography Open Database's entry 1572506, which PET-MAD relaxed first."], "structure_relaxed_by_PET_MAD": {"cell_angstrom": [[-5.339, 0.0, 0.0], [0.0, -9.301, 0.0], [0.0, 0.0, 29.683]], "elements": ["Li", "Li", "Li", "Li", "O", "O", "O", "O", "Si", "Si", "Si", "Si", "O", "O", "O", "O", "O", "O", "O", "O", "Li", "Li", "Li", "Li", "Li", "Li", "Li", "Li", "O", "O", "O", "O", "Si", "Si", "Si", "Si", "O", "O", "O", "O", "O", "O", "O", "O", "Li", "Li", "Li", "Li", "Cd", "Cd", "Cd", "Cd", "Cd", "Cd", "Cd", "Cd", "Cd", "Cd", "Cd", "Cd", "Cd", "Cd", "Cd", "Cd", "Cd", "Cd", "Cd", "Cd", "Cd", "Cd", "Cd", "Cd"], "positions_angstrom": [[-4.538, -2.345, 5.5], [-4.538, -6.996, 5.5], [-0.801, -4.671, 5.5], [-0.801, -0.02, 5.5], [-4.352, -4.212, 5.651], [-4.352, -8.863, 5.651], [-0.987, -1.887, 5.651], [-0.987, -6.538, 5.651], [-1.743, -2.292, 6.988], [-1.743, -6.943, 6.988], [-3.597, -4.618, 6.988], [-3.597, -9.268, 6.988], [-2.046, -3.95, 6.983], [-2.046, -8.6, 6.983], [-3.294, -1.625, 6.983], [-3.294, -6.275, 6.983], [-1.012, -1.914, 8.359], [-1.012, -6.565, 8.359], [-4.328, -4.24, 8.359], [-4.328, -8.89, 8.359], [-0.838, -4.645, 8.622], [-0.838, -9.295, 8.622], [-4.501, -2.32, 8.622], [-4.501, -6.97, 8.622], [-1.856, -2.3, 10.024], [-1.833, -6.995, 10.021], [-3.505, -4.647, 10.025], [-3.507, -9.3, 10.029], [-1.66, -4.217, 10.313], [-1.643, -8.919, 10.339], [-3.727, -1.908, 10.318], [-3.673, -6.577, 10.348], [-4.421, -2.298, 11.698], [-4.435, -6.95, 11.696], [-0.935, -4.628, 11.668], [-0.928, -9.268, 11.722], [-4.73, -3.954, 11.703], [-4.713, -8.605, 11.735], [-0.63, -1.621, 11.78], [-0.641, -6.286, 11.649], [-3.618, -1.922, 13.018], [-3.727, -6.51, 13.063], [-1.696, -4.29, 13.025], [-1.698, -8.79, 13.038], [-3.512, -4.609, 13.202], [-3.459, -0.058, 13.197], [-1.851, -2.416, 13.242], [-1.892, -6.89, 13.141], [-4.211, -9.96, 16.194], [-6.805, -8.511, 15.737], [-4.22, -13.079, 16.239], [-6.906, -11.513, 16.345], [-4.156, -16.15, 15.573], [-6.809, -14.586, 15.965], [-5.114, -11.498, 18.829], [-7.797, -9.888, 18.798], [-5.143, -14.672, 18.749], [-7.794, -13.13, 18.811], [-5.157, -8.358, 18.698], [-7.831, -16.182, 18.545], [-4.245, -9.965, 21.398], [-6.914, -8.415, 21.398], [-4.245, -13.065, 21.398], [-6.914, -11.515, 21.398], [-4.245, -16.166, 21.398], [-6.914, -14.615, 21.398], [-5.135, -11.515, 24.183], [-7.804, -9.965, 24.183], [-5.135, -14.615, 24.183], [-7.804, -13.065, 24.183], [-5.135, -8.415, 24.183], [-7.804, -16.166, 24.183]]}, "structure_relaxed_by_DFT": {"cell_angstrom": [[-5.339, 0.0, 0.0], [0.0, -9.301, 0.0], [0.0, 0.0, 29.683]], "elements": ["Li", "Li", "Li", "Li", "O", "O", "O", "O", "Si", "Si", "Si", "Si", "O", "O", "O", "O", "O", "O", "O", "O", "Li", "Li", "Li", "Li", "Li", "Li", "Li", "Li", "O", "O", "O", "O", "Si", "Si", "Si", "Si", "O", "O", "O", "O", "O", "O", "O", "O", "Li", "Li", "Li", "Li", "Cd", "Cd", "Cd", "Cd", "Cd", "Cd", "Cd", "Cd", "Cd", "Cd", "Cd", "Cd", "Cd", "Cd", "Cd", "Cd", "Cd", "Cd", "Cd", "Cd", "Cd", "Cd", "Cd", "Cd"], "positions_angstrom": [[-4.538, -2.345, 5.5], [-4.538, -6.996, 5.5], [-0.801, -4.671, 5.5], [-0.801, -0.02, 5.5], [-4.352, -4.212, 5.651], [-4.352, -8.863, 5.651], [-0.987, -1.887, 5.651], [-0.987, -6.538, 5.651], [-1.743, -2.292, 6.988], [-1.743, -6.943, 6.988], [-3.597, -4.618, 6.988], [-3.597, -9.268, 6.988], [-2.046, -3.95, 6.983], [-2.046, -8.6, 6.983], [-3.294, -1.625, 6.983], [-3.294, -6.275, 6.983], [-1.012, -1.914, 8.359], [-1.012, -6.565, 8.359], [-4.328, -4.24, 8.359], [-4.328, -8.89, 8.359], [-0.838, -4.645, 8.622], [-0.838, -9.295, 8.622], [-4.501, -2.32, 8.622], [-4.501, -6.97, 8.622], [-1.859, -2.282, 10.04], [-1.834, -7.0, 10.032], [-3.507, -4.636, 10.04], [-3.519, -9.296, 10.046], [-1.656, -4.207, 10.29], [-1.646, -8.927, 10.322], [-3.743, -1.908, 10.302], [-3.676, -6.575, 10.335], [-4.43, -2.29, 11.693], [-4.444, -6.948, 11.684], [-0.942, -4.623, 11.654], [-0.936, -9.263, 11.715], [-4.74, -3.947, 11.7], [-4.723, -8.602, 11.714], [-0.638, -1.616, 11.777], [-0.647, -6.281, 11.625], [-3.613, -1.902, 12.997], [-3.742, -6.513, 13.052], [-1.721, -4.298, 12.999], [-1.709, -8.765, 13.019], [-3.536, -4.615, 13.222], [-3.472, -0.038, 13.216], [-1.86, -2.424, 13.258], [-1.893, -6.864, 13.151], [-4.173, -9.935, 16.152], [-6.806, -8.486, 15.726], [-4.192, -13.082, 16.178], [-6.853, -11.508, 16.28], [-4.184, -16.157, 15.556], [-6.832, -14.614, 15.952], [-5.08, -11.506, 18.777], [-7.772, -9.901, 18.758], [-5.118, -14.672, 18.708], [-7.768, -13.124, 18.763], [-5.13, -8.375, 18.695], [-7.804, -16.183, 18.598], [-4.224, -9.965, 21.366], [-6.894, -8.415, 21.366], [-4.224, -13.065, 21.366], [-6.894, -11.515, 21.366], [-4.224, -16.166, 21.366], [-6.894, -14.616, 21.366], [-5.114, -11.515, 24.152], [-7.784, -9.965, 24.152], [-5.114, -14.616, 24.152], [-7.784, -13.065, 24.152], [-5.114, -8.415, 24.152], [-7.784, -16.166, 24.152]]}, "run_times": ["search of a film's placings with PET-MAD (72 atoms): 72 s on 16 vCPUs (AMD EPYC).", "r²SCAN+rVV10 relaxation of a slab, 5 runs (24 to 72 atoms): 36 to 155 s each on 16 vCPUs (AMD EPYC, Intel Xeon).", "r²SCAN+rVV10 levels of a slab (72 atoms): 59 s on 16 vCPUs (AMD EPYC)."]}